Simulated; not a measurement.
{"fragment": "SiH3", "formula": "SiH3", "face": "Ir(211)", "about": "Part of a network of reactions for the thermal atomic layer deposition of Ir on itself. The slab was cut from the crystal at rev-vdW-DF2's lattice (a = 3.859 Å), and is 8.5 Å thick, with its lowest 50% of atoms held. It has (111) terraces three atoms wide, between (100) steps. In rev-vdW-DF2's tests of this slab with Cl, CO and an adatom, a finer k-mesh than the energies' moved an energy of adsorption by up to 0.008 eV (0.4%), a wider cell (where the site was the same) by 0.009 eV (0.5%), and more held layers by 0.02 eV (1.2%), where the percentages are of those energies' mean size.", "method": "Plane-wave PAW DFT. rev-vdW-DF2 made the structures and vibrations, from starts that learned potentials proposed, and r²SCAN+rVV10, optB88-vdW and RPBE are single points on those structures. optB88-vdW is close kin to rev-vdW-DF2, so their agreement shows little, and RPBE has no dispersion, so it binds large fragments too weakly. A star marks what is adsorbed. Each fragment is alone in its cell on a clean face, where a film that grows is crowded and rough. Energies are electronic, with no zero-point energy unless they say so. The slab is Ir72, with its lowest 36 atoms held, in a cell of 1.09 nm² by 25 Å, with a dipole correction. Its k-mesh is 2×2 shifted for structures and 3×3 shifted for energies, which are extrapolated from a Gaussian smearing of 0.2 eV. Each energy had a search for lower electronic states. rev-vdW-DF2's also tested for a magnet, and the other methods have spin only where it found one. Free molecules and solids were relaxed in rev-vdW-DF2 too, in cells and meshes of their own, and each method has one cutoff for them and the slab. Atoms count as bonded within 1.22 times the sum of their covalent radii plus 0.1 Å, and hollows of different stacking aren't told apart. Wavenumbers are with the slab held still, so by the reduced mass the stretch of a bond to one of its atoms is too low, by up to about half where that atom is much the lighter.", "search": "The learned potential PET-MAD relaxed 32 starts, which were made by docking it at random sites. Another learned potential relaxed 96 more starts. DFT relaxed 3 of the proposed structures.", "known_errors": ["Against 9 binding energies of H, O and small molecules on Ru, Rh and Ir, derived from measurements, the mean absolute error was 0.33 eV (29% of the mean size) in rev-vdW-DF2, 0.49 (43%) in r²SCAN+rVV10, 0.33 (29%) in optB88-vdW and 0.29 (25%) in RPBE. In rev-vdW-DF2, all of them were too strong. RPBE's error is mostly that of NH₃ and two alkanes, which it binds too weakly or not at all. In rev-vdW-DF2, 7 differences between them of over 0.2 eV (0.61 on average) were 25% off, and 100% had the right sign. So rev-vdW-DF2 missed our pass mark (0.2 eV and 25%, with differences under 50% off and 85% right in sign). Trends between faces are barely tested. No measured case had a halogen, a precursor or a large ligand, or was on Mo or a compound.", "A random 75 early fragments were searched again, about three times as hard and from another seed. In rev-vdW-DF2 that found a state over 0.1 eV lower (3% of a mean formation energy) in 6 of them, by at most 0.8 eV. The larger ones among them had had about 50 to 65 starts on PET-MAD, where later ones have 112."], "first_starts_that_became_something_else_on_PET-MAD": {"SiH* + 2 H*": 20, "SiH2* + H*": 10, "3 H* + Si*": 2}, "outcome": "No minimum was found in which it stays whole. In rev-vdW-DF2 the lowest of its starts relaxed to SiH* + 2 H*.", "run_times": ["a search for a fragment's poses with the learned potential PET-MAD (76 atoms): 148 s on 16 vCPUs (AMD EPYC).", "relaxations with a learned potential, and not DFT (76 atoms): 18 s on one shared H100.", "rev-vdW-DF2 relaxation of a slab, 4 runs (72 to 76 atoms): 37 to 240 s each on 16 vCPUs (AMD EPYC).", "rev-vdW-DF2 single point on a slab, with a search for lower electronic states, 2 runs (72 atoms): 23 to 314 s each on 16 vCPUs (AMD EPYC).", "r²SCAN+rVV10 single point on a slab, with a search for lower electronic states (72 atoms): 120 s on 16 vCPUs (AMD EPYC).", "optB88-vdW single point on a slab, with a search for lower electronic states (72 atoms): 48 s on 16 vCPUs (AMD EPYC).", "RPBE single point on a slab, with a search for lower electronic states (72 atoms): 37 s on 16 vCPUs (AMD EPYC)."]}